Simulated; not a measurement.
{"formula": "Y2RuPd", "space_group": "P4/mmm", "property": "electric field gradients and quadrupole couplings", "method": {"name": "r²SCAN", "program": "our DFT code", "known_error": "In our tests on 74 crystals, 83 quadrupole couplings of various elements lay typically 10% from the measured ones, and within 25% four times in five, though small ones can be far off."}, "notes": ["The gradients are for atoms at rest. Vzz is the tensor's principal value of largest size. A coupling is the size of eQVzz/h, for the isotope's tabulated quadrupole moment Q (Stone, IAEA, INDC(NDS)-0833, 2021).", "The gradient at Pd is what is left of large parts that cancel. In our repeats of gradients over 0.3 × 10²¹ V/m² that passed our other checks, our DFT code's and VASP's sizes differed by over a quarter at 3 of 36 sites of Pd and 12 of 55 of Pt."], "caution": "Some of these results are doubtful; see the notes after them.", "values": {"sites": {"Y": {"Vzz_1e21_V_per_m2": 2.64, "asymmetry": 0.4}, "Ru": {"Vzz_1e21_V_per_m2": -5.6, "asymmetry": 0.0, "isotope": "101Ru", "quadrupole_coupling_size_MHz": 62.3, "highest_NQR_line_MHz": 18.7}, "Pd": {"Vzz_1e21_V_per_m2": 4.28, "asymmetry": 0.0, "Vzz_axis": "along c", "isotope": "105Pd", "quadrupole_coupling_size_MHz": 68.3, "highest_NQR_line_MHz": 20.5}}}, "structure": {"cell": {"a": 4.855, "c": 3.457}, "sites": [["Y", "2e", 0, 0.5, 0.5], ["Ru", "1a", 0, 0, 0], ["Pd", "1c", 0.5, 0.5, 0]], "relaxed_in": "r²SCAN", "starting_structure": "a calculated one from the Open Quantum Materials Database"}, "ground_state": {"method": "r²SCAN", "program": "our DFT code", "energy_above_hull_meV_per_atom": 43, "magnetic_order": "none"}, "notes_on_the_results": {"notes": ["By Löwdin's projections, Pd's d orbitals hold 9.30 electrons, and dxy + dx²−y² − (dxz + dyz)/2 − dz² is −0.01, with z along the axis of Vzz. These counts move charge from anions to cations, so they compare only between sites with like neighbours, and to about 0.03 electron. A positive imbalance makes Vzz more positive, but uneven p orbitals, which aren't counted, often outweigh it.", "At Y and Ru, a coarser mesh of k-points may change the gradient by up to a quarter, or by 0.04 × 10²¹ V/m² where it is small.", "The remaining notes are on the crystal's structure and ground state.", "The crystal lies 43 meV per atom above another structure of this formula, one from OQMD in space group P4/mmm too but with its atoms arranged differently."]}, "run_times": {"this_property": ["Our DFT code, r²SCAN single point with electric field gradients (4 atoms, 12,544 k-points): 19 s on 16 vCPUs (Intel Xeon).", "Our DFT code, r²SCAN single point with electric field gradients (4 atoms, 4,608 k-points): 31 s on 4 vCPUs (Intel Xeon).", "Our DFT code, r²SCAN single point (4 atoms, 2,560 k-points): 43 s on 4 vCPUs (Intel Xeon).", "Together these used 10 vCPU-minutes."]}}